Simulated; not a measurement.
{"formula": "PbTcO4", "space_group": "P2_1/c", "property": "relaxed structure and formation energy", "method": {"name": "r²SCAN", "program": "dft", "known_error": "On oxides and halides in our tests, it missed measured formation enthalpies by 0.07 eV per atom and volumes by 1% on average. Its competing phases and elements may have used any of our builds. Put on one zero, their energies agreed within 0.13 meV per atom in nine of ten, but about one magnetic run in fifty ended in another state."}, "notes": ["The hull is built from a list of measured and predicted phases of these elements, in the same method. Most of those were relaxed by a learned potential and then loosely by DFT, which in a few left the potential's cell as it was.", "In our tests the cohesive energies of 22 transition metals missed by 0.4 eV per atom on average, and a compound carries its elements' errors in proportion.", "Without spin–orbit coupling, which lowers free atoms of Tl, Pb, Bi and Po, the cohesive energy is too high.", "The density takes Tc's mass number as 98.", "The states at the Fermi level are averaged over about 0.1 eV.", "A label such as O1 counts that element's sites, in the structure's order.", "The formation energy is relative to fcc Pb, hcp Tc and O₂ molecules.", "Our list of phases has no other structure of this formula, so none was compared.", "Technetium has no stable isotope, so this crystal is radioactive.", "Without a U, r²SCAN can turn an insulating oxide or halide with moments into a metal.", "r²SCAN can give a metal moments that are too large, or that the real one lacks, and can choose the wrong order."], "caution": "Some of these results are doubtful; see the notes after them.", "structure": {"cell": {"a": 6.392, "b": 7.661, "c": 9.728, "beta": 130.21}, "sites": [["Pb", "4e", 0.049, 0.0686, 0.3201], ["Tc", "4e", 0.4268, 0.6715, 0.6858], ["O", "4e", 0.2513, 0.5247, 0.5036], ["O", "4e", 0.3007, 0.6121, 0.1145], ["O", "4e", 0.2315, 0.1931, 0.7292], ["O", "4e", 0.331, 0.6395, 0.8202]], "relaxed_in": "r²SCAN", "before_relaxation": {"source": "a calculated one from the Alexandria database", "space_group": "P2_1/c", "cell": {"a": 6.175, "b": 8.696, "c": 9.77, "beta": 127.69}, "sites": [["Pb", "4e", 0.0739, 0.039, 0.3271], ["Tc", "4e", 0.4101, 0.6845, 0.6633], ["O", "4e", 0.23, 0.5487, 0.4935], ["O", "4e", 0.2394, 0.632, 0.0941], ["O", "4e", 0.246, 0.2006, 0.7676], ["O", "4e", 0.4035, 0.6319, 0.8394]]}}, "values": {"formation_energy_eV_per_atom": -1.447, "energy_above_hull_meV_per_atom": 65, "cohesive_energy_eV_per_atom": 4.85, "band_gap_eV": 0.0, "states_at_fermi_level_per_eV_per_atom": 0.14, "unenhanced_sommerfeld_coefficient_mJ_per_K2_per_mol_of_atoms": 0.33, "density_g_per_cm3": 6.74, "volume_Å3_per_atom": 15.16, "magnetic_order": "ferromagnetic", "kind_of_order_is_decided_in_this_method": false, "net_moment_μB_per_formula_unit": 1.0, "formation_energy_with_spin_orbit_eV_per_atom": -1.391, "band_gap_with_spin_orbit_eV": 0.0, "states_at_fermi_level_with_spin_orbit_per_eV_per_atom": 0.15, "dimensions_of_bonding": 3, "is_polar": false, "nearest_neighbours_Å": {"Tc–O": 1.76, "Pb–O": 2.41}, "neighbours": {"Pb": "7 O at 2.41 to 2.91 Å [1 more O at 3.22 Å]", "Tc": "4 O (1 at 1.76, 1 at 1.77 and 2 at 1.78 Å) [TcO₄, with angles of 97 to 125°]", "O1": "1 Tc at 1.76 Å and 1 Pb at 2.43 Å (Tc–O–Pb 132°)", "O2": "1 Tc at 1.78 Å and 2 Pb at 2.60 and 2.71 Å", "O3": "1 Tc at 1.77 Å and 2 Pb at 2.52 and 2.61 Å", "O4": "1 Tc at 1.78 Å and 2 Pb at 2.41 and 2.91 Å"}, "shortest_distances_of_other_pairs_Å": {"Pb–Tc": 3.61, "Tc–Tc": 3.95, "Pb–Pb": 3.98}, "lowest_mixture_of_other_formulas": [{"formula": "PbTc2O8", "space_group": "P31m", "share_of_atoms": 0.55, "formation_energy_eV_per_atom": -1.528, "structure_is_by_analogy": true}, {"formula": "Pb4Tc4O13", "space_group": "F-43m", "share_of_atoms": 0.35, "formation_energy_eV_per_atom": -1.562, "structure_is_from": "our own calculations"}, {"formula": "PbO", "space_group": "P4/nmm", "share_of_atoms": 0.1, "formation_energy_eV_per_atom": -1.248, "structure_is_from": "the Materials Project"}], "energy_above_that_mixture_meV_per_atom": 65}, "notes_on_the_results": {"notes": ["DFT reaches this structure both by itself and after a learned potential has taken the relaxation's first steps. No distortion of lower symmetry was looked for, except any that an order of spins or orbitals brings, so the crystal may be unstable against one.", "The values with spin–orbit coupling rest on a further run, with no atom moved and the spins started along c. All the others leave it out. In our tests on four compounds of Pb, formation energies lay 0.12 eV per atom below measured enthalpies on average without the coupling, and 0.03 below with it. The coupling's change in the states at the Fermi level is only rough, above all near a band's edge, since its tetrahedra aren't corrected for the bands' curvature.", "Through its 7 O, Pb shares edges with 3 Pb and 1 Tc, and corners with 5 Tc. Through its 4 O, Tc shares an edge with 1 Pb, and corners with 5 Pb.", "The magnetic order is undecided, since the lowest states are too close to rank with confidence."]}, "run_times": {"relaxation_and_ground_state": ["The learned potential PET-MAD, first guess at the structure, which DFT may not use (24 atoms): 19 s on 4 vCPUs (AMD EPYC).", "r²SCAN single point, 23 runs (spin-polarised): from 7 s (24 atoms, 54 k-points, light settings) to 83 s (48 atoms, 32 k-points, light settings) on 16 vCPUs, summing to 11 min.", "r²SCAN single point, 2 runs (24 atoms): 22 s (54 k-points, light settings) and 33 s (24 k-points, spin-polarised) on 4 vCPUs (Intel Xeon).", "r²SCAN relaxation, 10 runs (24 atoms, spin-polarised): from 16 s (48 k-points, 2 steps) to 4.5 min (108 k-points, 10 steps) on 16 vCPUs, summing to 20 min.", "r²SCAN single point with band energies, 3 runs (24 atoms, 240 k-points, spin-polarised): from 57 s (bands at 15 k-points) to 78 s (bands at 208 k-points) on 16 vCPUs (Intel Xeon), summing to 3.4 min.", "r²SCAN single point with density of states (24 atoms, 54 k-points, 432-point k-mesh for the density of states, spin-polarised): 29 s on 16 vCPUs (Intel Xeon).", "r²SCAN+SOC single point with density of states (24 atoms, 54 k-points, 432-point k-mesh for the density of states): 3.0 min on 16 vCPUs (Intel Xeon).", "Together these used 10 vCPU-hours."]}}